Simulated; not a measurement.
{"formula": "In3PS3", "space_group": "Pmn2_1", "property": "surface energy and band edges", "of": {"face": "(1 0 0)", "termination": "In3PS3, with In3PS3 at 2.01 Å beneath it as cut"}, "method": {"name": "r²SCAN+rVV10 on a slab", "program": "dft"}, "notes": ["The cut breaks 4.4 In–S (2.53 Å) and 2.2 In–P (2.51 Å) bonds per nm², for the two new faces together.", "The slab is bare and stoichiometric. A learned potential (PET-OMat) chose its cut and starting positions, from which r²SCAN+rVV10 relaxed it, with its middle held.", "The remaining notes are on the crystal's structure and ground state.", "The gap in r²SCAN+rVV10 is typically 20 to 30% too narrow, by our tests."], "caution": "Some of these results are doubtful; see the notes after them.", "values": {"surface_energy_J_per_m2": null, "ionisation_energy_eV": null, "electron_affinity_eV": null}, "structure": {"cell": {"a": 4.019, "b": 16.034, "c": 5.698}, "sites": [["In", "2a", 0, 0.066, 0], ["In", "2a", 0, 0.5662, 0.013], ["In", "2a", 0, 0.7998, 0.0094], ["P", "2a", 0, 0.9324, 0.764], ["S", "2a", 0, 0.2002, 0.7792], ["S", "2a", 0, 0.4331, 0.7818], ["S", "2a", 0, 0.6824, 0.7483]], "relaxed_in": "r²SCAN+rVV10", "starting_structure": "a calculated one, made by putting other elements into a structure from the Materials Project or the Crystallography Open Database and relaxing it with the learned potential PET-OMat", "slab": {"atoms": 70, "thickness_A": 20.1, "surface_cell": {"a": 5.7, "b": 16.03, "gamma": 90.0}}}, "ground_state": {"method": "r²SCAN+rVV10", "program": "dft", "energy_above_hull_meV_per_atom": 59, "magnetic_order": "none"}, "notes_on_the_results": {"notes": ["More than 3.5 Å below the face, neighbouring atoms move 0.8 Å against each other as the slab relaxes, so it may no longer be a piece of this crystal. So its figures are unreliable, and none is given as a value."], "on_the_method": {"known_error": "None applies, since it gives no value."}}, "run_times": {"this_property": ["The learned potential PET-OMat, first guess at the structure, which DFT may not use (14 atoms): 8 s on 4 vCPUs (AMD EPYC).", "The learned potential PET-OMat, screening and relaxations of candidate slabs, 3 runs (at most 128 atoms): from 41 s (1 face) to 7.8 min (14 faces) on 16 vCPUs (AMD EPYC), summing to 11 min.", "r²SCAN+rVV10 relaxation in a fixed cell (42 atoms, 3 k-points, cell with vacuum, 6 steps): 49 s on 4 vCPUs (AMD EPYC 9R45).", "r²SCAN+rVV10 single point, 9 runs: from 12 s (14 atoms, 48 k-points) to 4.1 min (56 atoms, 8 k-points, cell with vacuum) on 4 vCPUs, summing to 12 min.", "r²SCAN+rVV10 single point, 4 runs (cell with vacuum): from 14 s (28 atoms, 20 k-points) to 2.9 min (84 atoms, 28 k-points) on 16 vCPUs, summing to 6.0 min.", "r²SCAN+rVV10 relaxation in a fixed cell, 3 runs (cell with vacuum): from 15 s (28 atoms, 12 k-points, 4 steps) to 2.7 min (84 atoms, 6 k-points, 10 steps) on 16 vCPUs (AMD EPYC), summing to 3.9 min.", "r²SCAN+rVV10 relaxation in a fixed cell, 2 runs (cell with vacuum): 53 s (14 atoms, 12 k-points, 4 steps) and 4.3 min (56 atoms, 2 k-points, 8 steps) on 4 vCPUs (Intel Xeon).", "r²SCAN+rVV10 single point with band energies, 3 runs (cell with vacuum): from 41 s (28 atoms, 20 k-points, bands at 33 k-points) to 2.7 min (84 atoms, 8 k-points, bands at 17 k-points) on 16 vCPUs (AMD EPYC), summing to 5.3 min.", "r²SCAN+rVV10 single point with band energies, 2 runs (14 atoms, bands at 1 k-point): 10 s (64 k-points) and 10 s (18 k-points) on 4 vCPUs.", "r²SCAN+rVV10 single point (14 atoms, 40 k-points): 10 s on 4 vCPUs (AMD EPYC 9R45).", "HSE06 single point with band energies (14 atoms, 64 k-points, bands at 1 k-point): 25 s on 32 vCPUs (AMD EPYC).", "HSE06 single point (14 atoms, 9 k-points, cell with vacuum): 16 s on 16 vCPUs (Intel Xeon).", "Together these used 8.4 vCPU-hours.", "These runs were for 3 cuts of its faces together."]}}